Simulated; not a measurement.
{"formula": "Sc4MnRh5", "space_group": "P4/mmm", "property": "plasma frequency and Fermi velocity", "method": {"name": "r²SCAN", "program": "The DFT code and BoltzTraP2 26.3.1", "known_error": "In our tests on 28 metals, its plasma frequencies missed the measured ones by 13% in the median and were mostly too high, most of all in the magnets Fe and FeSn, at 1.7 and 2.6 times the measured."}, "notes": ["BoltzTraP2 interpolated the bands from 840 irreducible k-points. The sums over the Fermi surface are at 300 K, without spin–orbit coupling. The plasma frequency is Drude's, unscreened. All electrons are taken to have one mean free path λ, which isn't calculated. Correlations that make electrons heavier are left out.", "These are the figures of the magnetic order that is given, and can change much with that order.", "The remaining notes are on the crystal's structure and ground state.", "r²SCAN can give a metal moments that are too large, or that the real one lacks, and can choose the wrong order."], "structure": {"cell": {"a": 3.189, "c": 15.769}, "sites": [["Sc", "2g", 0, 0, 0.1915], ["Sc", "2g", 0, 0, 0.3972], ["Mn", "1a", 0, 0, 0], ["Rh", "1d", 0.5, 0.5, 0.5], ["Rh", "2h", 0.5, 0.5, 0.0944], ["Rh", "2h", 0.5, 0.5, 0.2964]], "relaxed_in": "r²SCAN", "starting_structure": "a calculated one from the Alexandria database"}, "values": {"plasma_frequency_eV": 3.91, "rms_fermi_velocity_1e5_m_per_s": 6.39, "resistivity_times_mean_free_path_1e-16_ohm_m2": 22.3, "lowest_plasma_frequency_eV": 3.87, "highest_plasma_frequency_eV": 3.98, "resistivity_times_mean_free_path_along_best_axis_1e-16_ohm_m2": 22.2, "resistivity_times_mean_free_path_along_worst_axis_1e-16_ohm_m2": 22.5, "spin_polarisation_of_current_percent": -2}, "ground_state": {"method": "r²SCAN", "program": "dft", "energy_above_hull_meV_per_atom": 20, "magnetic_order": "ferromagnetic"}, "notes_on_the_results": {"notes": ["The plasma frequency is 3.87 eV in the ab plane and 3.98 along c, with a root mean square of 3.91.", "The resistivity times λ is 22.2 × 10⁻¹⁶ Ω m² in the ab plane and 22.5 along c, with a harmonic mean of 22.3.", "The mean plasma frequency is 2.74 eV for the majority spin and 2.79 eV for the minority spin, which add in squares. In these sums the two spins have 0.12 and 0.11 states per eV and atom, with root-mean-square velocities of 6.12 and 6.70 × 10⁵ m/s. With one relaxation time, the current's spin polarisation is 2%, in favour of the minority spin."]}, "run_times": {"this_property": ["r²SCAN single point with band energies, 8 runs (10 atoms, 576 k-points, spin-polarised): from 16 s (bands at 63 k-points) to 40 s (bands at 320 k-points) on 16 vCPUs (AMD EPYC), summing to 3.7 min.", "BoltzTraP2, band interpolation and Boltzmann transport, 4 runs (10 atoms): from 27 s (23 bands, 144 irreducible k-points) to 34 s (22 bands, 840 irreducible k-points) on 4 vCPUs (AMD EPYC), summing to 1.9 min.", "Together these used 67 vCPU-minutes."]}}